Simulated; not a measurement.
{"formula": "Ba2Pd6GaSn", "space_group": "C2/m", "property": "relaxed structure and formation energy", "method": {"name": "r²SCAN", "program": "dft", "known_error": "On alloys and other crystals with few anions or none in our tests, it missed measured formation enthalpies by 0.05 eV per atom and volumes by 1.5% on average. Its competing phases and elements may have used any of our builds. Put on one zero, their energies agreed within 0.13 meV per atom in nine of ten, but about one magnetic run in fifty ended in another state."}, "notes": ["A learned potential took the relaxation's first steps, and DFT finished it. No distortion of lower symmetry was looked for, except any that an order of spins or orbitals brings, so the crystal may be unstable against one.", "The values with spin–orbit coupling rest on a further run, with no atom moved. All the others leave it out.", "The hull is built from a list of measured and predicted phases of these elements, in the same method. Most of those were relaxed by a learned potential and then loosely by DFT, which in a few left the potential's cell as it was.", "In our tests the cohesive energies of 22 transition metals missed by 0.4 eV per atom on average, and a compound carries its elements' errors in proportion.", "The states at the Fermi level are averaged over about 0.1 eV.", "A label such as Pd1 counts that element's sites, in the structure's order.", "Our list of phases has no other structure of this formula, so none was compared.", "r²SCAN puts grey tin, the reference for Sn, about 0.1 eV per atom too far below white tin, the metal (against the real difference in Mehl et al., arXiv:2010.07168). So a metal's formation energy can be about 0.1 eV too high for each Sn atom, as our fit to measured intermetallics also finds, with a wide scatter. That changes its energy above the hull only where elemental Sn is a competing phase."], "values": {"formation_energy_eV_per_atom": -0.645, "energy_above_hull_meV_per_atom": 45, "cohesive_energy_eV_per_atom": 4.12, "band_gap_eV": 0.0, "states_at_fermi_level_per_eV_per_atom": 0.35, "unenhanced_sommerfeld_coefficient_mJ_per_K2_per_mol_of_atoms": 0.82, "density_g_per_cm3": 7.97, "volume_Å3_per_atom": 22.94, "magnetic_order": "none", "formation_energy_with_spin_orbit_eV_per_atom": -0.641, "band_gap_with_spin_orbit_eV": 0.0, "states_at_fermi_level_with_spin_orbit_per_eV_per_atom": 0.35, "dimensions_of_bonding": 3, "is_polar": false, "nearest_neighbours_Å": {"Pd–Ga": 2.52, "Pd–Sn": 2.64, "Ba–Pd": 3.26}, "neighbours": {"Ba": "11 Pd at 3.26 to 3.60 Å, 2 Ga at 3.71 Å and 2 Sn at 3.75 Å [1 more Sn at 4.41 Å]", "Pd1": "1 Ga at 2.55 Å, 1 Sn at 2.68 Å, 4 Pd (2 at 2.69 and 2 at 2.75 Å) and 3 Ba (2 at 3.26 and 1 at 3.53 Å) [2 more Pd at 3.48 Å]", "Pd2": "1 Ga at 2.52 Å, 1 Sn at 2.64 Å, 4 Pd at 2.69 to 2.93 Å and 4 Ba at 3.34 to 3.60 Å", "Ga": "6 Pd (4 at 2.52 and 2 at 2.55 Å)", "Sn": "6 Pd (4 at 2.64 and 2 at 2.68 Å) and 4 Ba at 3.75 Å [2 more Ba at 4.41 Å]"}, "lowest_mixture_of_other_formulas": [{"formula": "BaPd2Sn", "space_group": "Pmmn", "share_of_atoms": 0.4, "formation_energy_eV_per_atom": -0.755, "structure_is_from": "Alexandria"}, {"formula": "BaPd2", "space_group": "Fd-3m", "share_of_atoms": 0.3, "formation_energy_eV_per_atom": -0.648, "structure_is_from": "the Materials Project"}, {"formula": "Pd2Ga", "space_group": "Pnma", "share_of_atoms": 0.3, "formation_energy_eV_per_atom": -0.645, "structure_is_from": "the Materials Project"}], "energy_above_that_mixture_meV_per_atom": 45}, "structure": {"cell": {"a": 12.45, "b": 5.736, "c": 8.521, "beta": 131.06}, "sites": [["Ba", "4i", 0.2555, 0, 0.7073], ["Pd", "4i", 0.2466, 0, 0.1124], ["Pd", "8j", 0.0273, 0.2443, 0.782], ["Ga", "2a", 0, 0, 0], ["Sn", "2d", 0, 0.5, 0.5]], "relaxed_in": "r²SCAN", "before_relaxation": {"source": "a calculated one from the Alexandria database", "space_group": "C2/m", "cell": {"a": 12.571, "b": 5.803, "c": 8.597, "beta": 131.27}, "sites": [["Ba", "4i", 0.2545, 0, 0.7087], ["Pd", "4i", 0.247, 0, 0.1095], ["Pd", "8j", 0.0249, 0.2446, 0.7795], ["Ga", "2a", 0, 0, 0], ["Sn", "2d", 0, 0.5, 0.5]]}}, "notes_on_the_results": {"notes": ["The formation energy is relative to bcc Ba, fcc Pd (ferromagnetic in r²SCAN, unlike the real metal; the moments lower that metal by about 10 meV per Pd atom), α-Ga and grey Sn.", "No lower state came from starting with parallel spins."]}, "run_times": {"relaxation_and_ground_state": ["The learned potential PET-MAD, first guess at the structure, which DFT may not use (10 atoms): 10 s on 4 vCPUs (AMD EPYC).", "r²SCAN single point, 2 runs (10 atoms): 11 s (144 k-points, light settings) and 13 s (45 k-points, spin-polarised) on 4 vCPUs (AMD EPYC).", "r²SCAN single point, 3 runs (10 atoms): from 7 s (144 k-points, spin-polarised, light settings) to 11 s (384 k-points) on 16 vCPUs (AMD EPYC), summing to 27 s.", "r²SCAN relaxation (10 atoms, 180 k-points, 5 steps): 12 s on 16 vCPUs (AMD EPYC).", "r²SCAN single point with band energies (10 atoms, 200 k-points, bands at 300 k-points): 17 s on 16 vCPUs (AMD EPYC).", "r²SCAN single point with density of states (10 atoms, 75 k-points, 600-point k-mesh for the density of states): 14 s on 16 vCPUs (AMD EPYC).", "r²SCAN+SOC single point with density of states (10 atoms, 75 k-points, 600-point k-mesh for the density of states): 44 s on 16 vCPUs (AMD EPYC).", "Together these used 33 vCPU-minutes."]}}